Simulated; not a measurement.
{"formula": "Cu6OF11", "space_group": "P1", "property": "orbital make-up of the electronic states", "method": {"name": "r²SCAN, with Löwdin's projections of the states", "program": "our DFT code", "known_error": "In our tests on 61 crystals, our DFT code and VASP agreed within 0.05 eV on a centre and 1 point on a share nine times in ten, but another choice of orbitals often changes a share by 10 to 60% of itself, and typically moves a centre by 0.1 eV, or by 0.3 for an early metal's d and 0.7 for a metal's p."}, "notes": ["Our DFT code projects the states on free atoms' orbitals, made orthogonal by Löwdin's method, and our own script averages over energy, so counts and shares are approximate.", "A shell's centre is the mean energy of the middle 80% of its filled states, over all its element's atoms, and its marks are the means around their 10% and 90% points. Its count includes its share of the bonds, so a formally empty shell has one too.", "What a shell has below the lowest energy that is counted, as in the 2s bands of N, O and F, is left out, so its count can be short.", "Energies are from the valence-band top, and states are counted down to −12 eV. A shell may have gaps between its marks, so its centre is a mean and needn't be a level. Weight in a distant band can pull a mark far out, and the centre too.", "The shares of the highest filled and the lowest empty state are means over any states that are degenerate with them. Those within 0.3 eV can differ, since a flatter band nearby can outweigh that state.", "The rest of the states lies in shells that aren't named, such as most elements' outer s, or in no orbital, as between the atoms. Most metals' empty p shells aren't projected on, so their neighbours' counts and shares take in part of that weight.", "The remaining notes are on the crystal's structure and ground state.", "r²SCAN can choose the wrong magnetic order, or give one to a crystal that really has none."], "caution": "The crystal's structure or ground state is in some doubt; see the notes after the results.", "values": {"filled_shells": {"Cu 3d": {"electrons_per_atom": 9.1, "centre_eV": -2.26, "lower_mark_eV": -5.4, "upper_mark_eV": -0.7}, "O 2p": {"electrons_per_atom": 5.0, "centre_eV": -2.67, "lower_mark_eV": -5.7, "upper_mark_eV": -0.2}, "F 2p": {"electrons_per_atom": 5.7, "centre_eV": -4.45, "lower_mark_eV": -6.4, "upper_mark_eV": -1.9}}, "shares_within_0.3_eV_of_the_valence_band_top_percent": {"Cu 3d": 62, "O 2p": 18, "F 2p": 17, "the rest": 3}, "shares_within_0.3_eV_of_the_conduction_band_bottom_percent": {"Cu 3d": 59, "F 2p": 19, "O 2p": 18, "the rest": 4}, "shares_of_the_highest_filled_state_percent": {"Cu 3d": 65, "F 2p": 22, "O 2p": 10, "the rest": 3}, "shares_of_the_lowest_empty_state_percent": {"Cu 3d": 57, "O 2p": 24, "F 2p": 13, "the rest": 6}, "other_spins_edge_below_the_valence_band_top_eV": 0.03, "other_spins_edge_above_the_conduction_band_bottom_eV": 0.74, "top_and_bottom_have_opposite_spins": false}, "structure": {"cell": {"a": 4.557, "b": 5.549, "c": 8.007, "alpha": 90.3, "beta": 83.89, "gamma": 92.67}, "sites": [["Cu", "1a", 0, 0, 0], ["Cu", "1a", -0.01, 0.344, 0.6718], ["Cu", "1a", 0.4884, 0.5059, 0.0112], ["Cu", "1a", 0.5108, 0.1524, 0.3444], ["Cu", "1a", 0.5131, 0.8369, 0.6567], ["Cu", "1a", 0.9811, 0.683, 0.3424], ["O", "1a", 0.7117, 0.8891, 0.4452], ["F", "1a", 0.2236, 0.9509, 0.2479], ["F", "1a", 0.2064, 0.2933, 0.9226], ["F", "1a", 0.2007, 0.6276, 0.5819], ["F", "1a", 0.2818, 0.4724, 0.2353], ["F", "1a", 0.2734, 0.1552, 0.5528], ["F", "1a", 0.2909, 0.8168, 0.8809], ["F", "1a", 0.716, 0.1873, 0.1257], ["F", "1a", 0.7006, 0.5306, 0.7896], ["F", "1a", 0.7896, 0.7128, 0.0885], ["F", "1a", 0.7649, 0.3988, 0.4281], ["F", "1a", 0.7857, 0.0579, 0.76]], "relaxed_in": "r²SCAN", "starting_structure": "a calculated one from the Alexandria database"}, "ground_state": {"method": "r²SCAN", "program": "our DFT code", "energy_above_hull_meV_per_atom": 41, "magnetic_order": "ferrimagnetic"}, "notes_on_the_results": {"notes": ["The remaining notes are on the crystal's structure and ground state.", "Against the structure on which the magnetic orders were first compared, the lowest one's relaxation shifts atoms by up to 0.12 Å.", "Without a U, the gap in r²SCAN of a compound with moments on an open d shell can be several times too narrow."]}, "run_times": {"this_property": ["Our DFT code, r²SCAN single point with density of states (18 atoms, 168 k-points, 840-point k-mesh for the density of states, spin-polarised): 7.1 min on 16 vCPUs (Intel Xeon)."]}}